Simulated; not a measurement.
{"formula": "CaScCu2Si2", "space_group": "P-3m1", "property": "Bader charges", "method": {"name": "r²SCAN, with Bader's analysis of the density", "program": "our DFT code", "known_error": "In our tests on over 100 crystals, our DFT code's and VASP's mean charges of an element differed by 0.01 e in the median, and by about 0.3 e at most, in perchlorates, where our DFT code's match a calculation with all the electrons."}, "notes": ["A Bader charge is not an oxidation state: in a salt it's usually smaller, and in an alloy it also counts how the atoms share the space.", "Our own script averages the atoms' charges, and gives any maximum of the density on a bond between two like atoms of a non-metal or metalloid to those atoms.", "Electrons between the atoms, as in an electride, count as an atom's unless the density has a maximum there."], "structure": {"cell": {"a": 4.146, "c": 7.088}, "sites": [["Ca", "1a", 0, 0, 0], ["Sc", "1b", 0, 0, 0.5], ["Cu", "2d", "1/3", "2/3", 0.3047], ["Si", "2d", "1/3", "2/3", 0.7095]], "relaxed_in": "r²SCAN", "starting_structure": "a calculated one from the Alexandria database"}, "values": {"mean_charges_e": {"Ca": 1.41, "Sc": 1.55, "Cu": -0.56, "Si": -0.92}, "mean_basin_volumes_Å3": {"Ca": 14.2, "Sc": 10.4, "Cu": 17.2, "Si": 23.3}}, "ground_state": {"method": "r²SCAN", "program": "our DFT code", "energy_above_hull_meV_per_atom": 0, "magnetic_order": "none"}, "run_times": {"this_property": ["Our DFT code, r²SCAN single point with Bader charges (6 atoms, 972 k-points): 18 s on 4 vCPUs (AMD EPYC)."]}}